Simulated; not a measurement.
{"formula": "PbS", "space_group": "Pnma", "property": "a calculation that gave no result", "of": {"calculation": "the electrons' response", "settings": {"functional": "hse06"}}, "method": {"name": "the electrons' response in HSE06, for the crystal as relaxed in r²SCAN+rVV10", "program": "dft"}, "notes": ["The remaining notes are on the crystal's structure and ground state.", "Without spin–orbit coupling, the gap in r²SCAN+rVV10 of a compound of Pb, Bi or Po can be far wider than the real one, as it is in PbTe and Bi₂Te₃.", "With spin–orbit coupling a gap in r²SCAN+rVV10 is usually too narrow, so it needn't be nearer the real one than the gap without."], "caution": "The crystal's structure or ground state is in some doubt; see the notes after the results.", "structure": {"cell": {"a": 11.773, "b": 4.202, "c": 4.236}, "sites": [["Pb", "4c", 0.1253, 0.25, 0.1369], ["S", "4c", 0.3566, 0.25, 0.0792]], "relaxed_in": "r²SCAN+rVV10", "starting_structure": "a calculated one from the Materials Project"}, "ground_state": {"method": "r²SCAN+rVV10", "program": "dft", "energy_above_hull_meV_per_atom": 14, "magnetic_order": "none"}, "notes_on_the_results": {"notes": ["It was stopped before it finished.", "The remaining notes are on the crystal's structure and ground state.", "Started from a learned potential's guess instead, DFT relaxes the crystal into another form, with space group Fm-3m and 26.22 Å³ per atom, which is 14 meV per atom lower.", "The crystal lies 14 meV per atom above another structure of this formula, a measured one (COD 9013402) in space group Fm-3m."]}, "run_times": {"this_calculation": ["HSE06 single point (8 atoms, 36 k-points): 25 s on 16 vCPUs (AMD EPYC).", "HSE06 DFPT permittivity and Born charges with their ground state (8 atoms, 36 k-points): 12 min on 16 vCPUs (AMD EPYC).", "HSE06 DFPT permittivity and Born charges with their ground state, unfinished (8 atoms, 144 k-points): 5.0 h on 16 vCPUs (AMD EPYC).", "Together these used 83 vCPU-hours."]}}